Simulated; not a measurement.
{"formula": "BaSr2RhO5", "space_group": "Immm", "property": "a calculation that gave no result", "of": {"calculation": "the dielectric response"}, "method": {"name": "the dielectric response, for the crystal as relaxed in r²SCAN", "program": "dft"}, "notes": ["Perturbation theory here doesn't take r²SCAN with spin. So this calculation moves atoms for the vibrations and the Born charges, and takes the electronic permittivity from HSE06, or failing that from PBEsol. It also repeats the whole in PBEsol, for comparison. But where the gap on the k-mesh is under 0.3 eV, it first relaxes the crystal again, with a U or in PBEsol, and in PBEsol perturbation theory gives everything.", "The remaining notes are on the crystal's structure and ground state.", "r²SCAN can choose the wrong magnetic order, or give one to a crystal that really has none."], "caution": "The crystal's structure or ground state is in some doubt; see the notes after the results.", "structure": {"cell": {"a": 3.821, "b": 6, "c": 11.838}, "sites": [["Ba", "2a", 0, 0, 0], ["Sr", "4j", 0.5, 0, 0.2867], ["Rh", "2c", 0.5, 0.5, 0], ["O", "2d", 0.5, 0, 0.5], ["O", "8l", 0, 0.2356, 0.3728]], "relaxed_in": "r²SCAN", "starting_structure": "a calculated one, made by putting other elements into a structure from the Materials Project or the Crystallography Open Database and relaxing it with the learned potential PET-OMat"}, "ground_state": {"method": "r²SCAN", "program": "dft", "energy_above_hull_meV_per_atom": 0, "magnetic_order": "antiferromagnetic"}, "notes_on_the_results": {"notes": ["It was stopped before it finished.", "The remaining notes are on the crystal's structure and ground state.", "In its magnetic order, a distortion shifts atoms by up to 0.02 Å, which is averaged out in the structure that is given.", "Without a U, the gap in r²SCAN of a compound with moments on an open d shell can be several times too narrow.", "The ground state leaves out spin–orbit coupling, which is strong on Rh, and can change or remove the moments, and with them the order and any gap."]}, "run_times": {"this_calculation": ["PBEsol+U single point, 7 runs (36 atoms, spin-polarised): from 8 s (25 k-points) to 81 s (120 k-points) on 16 vCPUs, summing to 2.9 min.", "PBEsol+U search for the lowest filling of the orbitals (36 atoms, 9 k-points, spin-polarised, light settings): 22 min on 4 vCPUs (Intel Xeon).", "PBEsol+U relaxation, 3 runs (36 atoms, spin-polarised): from 29 s (36 k-points, 4 steps) to 59 s (100 k-points, 2 steps) on 16 vCPUs, summing to 2.5 min.", "PBEsol+U single point with band energies, 3 runs (36 atoms, 100 k-points, spin-polarised): from 2.3 min (bands at 40 k-points) to 2.8 min (bands at 99 k-points) on 16 vCPUs (Intel Xeon), summing to 7.5 min.", "PBEsol+U DFPT Γ-point phonons, permittivity and Born charges with their ground state, unfinished (36 atoms, 100 k-points, spin-polarised): 15 h on 32 vCPUs (Intel Xeon).", "Together these used 485 vCPU-hours."]}}